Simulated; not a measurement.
{"formula": "Nb5Ge3", "space_group": "I4/mcm", "property": "dilute substitutional solute", "of": {"solute": "B", "on_the_site_of": "Ge"}, "method": {"name": "r²SCAN supercell, relaxed in a fixed cell and corrected for its strain", "program": "dft", "known_error": "In pure non-magnetic metals, plain r²SCAN missed 22 measured heats of solution by 0.13 eV on average and up to 0.5, 32 changes of volume by 0.6 Å³ and up to 3.8, with transition metals' the worst, and 18 bindings with a vacancy by 0.07 eV and up to 0.2, and all three heats at saturation were 0.3 to 0.7 eV too high; no compound was checked."}, "notes": ["One atom of B took the place of one of Ge in a supercell of 48 atoms that repeats every 10.2 Å, and the atoms were relaxed in the fixed cell. Each of two unlike sites was calculated.", "An element's sites are numbered in the order in which the structure lists them."], "caution": "Some of these results are doubtful; see the notes after them.", "values": {"replaces": "Ge", "site": ["Ge", "4a", 0, 0, 0.25], "heat_of_solution_from_its_element_eV": -0.68, "chemical_potential_of_the_replaced_atom_for_that_heat_from_its_element_eV": -1.01, "heat_of_solution_at_saturation_eV": 1.13, "change_of_volume_Å3_per_solute_atom": -8.8}, "structure": {"cell": {"a": 10.188, "c": 5.138}, "sites": [["Nb", "4b", 0, 0.5, 0.25], ["Nb", "16k", 0.0758, 0.2222, 0], ["Ge", "4a", 0, 0, 0.25], ["Ge", "8h", 0.1654, 0.6654, 0]], "relaxed_in": "r²SCAN", "starting_structure": "a calculated one from the Materials Project"}, "ground_state": {"method": "r²SCAN", "program": "dft", "energy_above_hull_meV_per_atom": 13, "magnetic_order": "none"}, "notes_on_the_results": {"notes": ["Its heat of solution on Ge1 is −0.68 eV, counted from α-rhombohedral B (space group R-3m), so dissolving it gives off heat. That is for the growth of the host that favours the solute most, with a chemical potential, counted from the element at 0 K, of −1.01 eV for Ge, in equilibrium with solid Nb₂Ge from Alexandria. The heat would be 0.39 eV on Ge2. At saturation the heat on Ge1 is 1.13 eV, with chemical potentials, counted from the elements at 0 K, of −1.81 eV for B and −1.01 eV for Ge, in equilibrium with solid Nb₂Ge from Alexandria and solid Nb₁₀Ge₆B (structure by analogy). That heat depends on how stable solid Nb₂Ge and solid Nb₁₀Ge₆B really are, for which only a predicted structure was used. The higher the heat at saturation, the less dissolves there. The other elements' sites weren't calculated, and may be cheaper.", "With the B on Ge1, relaxing moves the nearest atoms: 2 Ge by 0.07 Å inwards; 8 Nb by 0.11 Å inwards. The B stays on the site, and as nearest neighbours has 2 Ge at 2.50 Å and 8 Nb at 2.61 Å. By the cell's stress and the host's bulk modulus, each atom of B would shrink the crystal by 8.8 Å³, or 53% of a mean atom's volume. For the fixed cell's strain, 0.04 eV has been taken off its energy there. This state has no moments, and no run started with one on the solute.", "On Ge2 the B would change the volume by −7.9 Å³, and has 10 Nb at 2.53 to 2.91 Å.", "No site between the atoms was calculated, and B usually prefers one in a metal. Each cell was relaxed again after the B had been pushed 0.3 Å off its place, so that no symmetry could hold it. That gained no more than 0.02 eV. A lower form may still have been missed. Zero-point motion and the entropy of vibrations are left out.", "The remaining notes are on the crystal's structure and ground state.", "The crystal lies 13 meV per atom above another structure of this formula, one from Alexandria in space group I4/mcm too but with its atoms arranged differently."]}, "run_times": {"this_property": ["Choice of a supercell: 3 s on 16 vCPUs (AMD EPYC).", "r²SCAN single point, 7 runs: from 39 s (48 atoms, 3×3×3 k-mesh, spin-polarised) to 99 s (48 atoms, 200 k-points) on 16 vCPUs (AMD EPYC), summing to 7.0 min.", "r²SCAN relaxation in a fixed cell, 6 runs (48 atoms, 3×3×3 k-mesh): from 24 s (4 steps) to 68 s (6 steps) on 16 vCPUs (AMD EPYC), summing to 4.1 min.", "Together these used 3.0 vCPU-hours.", "Its runs, timed or not, include those on the perfect crystal, but not any shared ones behind its elements' energies and its competing phases."]}}